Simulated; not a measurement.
{"formula": "WMo2", "space_group": "P-3m1", "property": "relaxed structure and formation energy", "method": {"name": "r²SCAN", "program": "dft", "known_error": "On alloys and other crystals with few anions or none in our tests, it missed measured formation enthalpies by 0.05 eV per atom and volumes by 1.5% on average. Its competing phases and elements may have used any of our builds. Put on one zero, their energies agreed within 0.13 meV per atom in nine of ten, but about one magnetic run in fifty ended in another state."}, "notes": ["A learned potential took the relaxation's first steps, and DFT finished it. No distortion of lower symmetry was looked for, except any that an order of spins or orbitals brings, so the crystal may be unstable against one.", "The values with spin–orbit coupling rest on a further run, with no atom moved. All the others leave it out.", "The hull is built from a list of measured and predicted phases of these elements, in the same method. Most of those were relaxed by a learned potential and then loosely by DFT, which in a few left the potential's cell as it was.", "In our tests the cohesive energies of 22 transition metals missed by 0.4 eV per atom on average, and a compound carries its elements' errors in proportion.", "The states at the Fermi level are averaged over about 0.1 eV.", "The formation energy is relative to bcc W and bcc Mo."], "structure": {"cell": {"a": 4.464, "c": 2.734}, "sites": [["W", "1a", 0, 0, 0], ["Mo", "2d", "1/3", "2/3", 0.3354]], "relaxed_in": "r²SCAN", "before_relaxation": {"source": "a calculated one from the Alexandria database", "space_group": "P-3m1", "cell": {"a": 4.477, "c": 2.755}, "sites": [["W", "1a", 0, 0, 0], ["Mo", "2d", "1/3", "2/3", 0.3353]]}}, "values": {"formation_energy_eV_per_atom": 0.0, "energy_above_hull_meV_per_atom": 5, "cohesive_energy_eV_per_atom": 6.41, "band_gap_eV": 0.0, "states_at_fermi_level_per_eV_per_atom": 0.49, "unenhanced_sommerfeld_coefficient_mJ_per_K2_per_mol_of_atoms": 1.14, "density_g_per_cm3": 13.22, "volume_Å3_per_atom": 15.73, "magnetic_order": "none", "formation_energy_with_spin_orbit_eV_per_atom": 0.008, "band_gap_with_spin_orbit_eV": 0.0, "states_at_fermi_level_with_spin_orbit_per_eV_per_atom": 0.48, "dimensions_of_bonding": 3, "is_polar": false, "nearest_neighbours_Å": {"Mo–Mo": 2.73, "W–W": 2.73}, "neighbours": {"W": "2 W at 2.73 Å and 12 Mo (6 at 2.74 and 6 at 3.15 Å)", "Mo": "8 Mo (5 at 2.73 and 3 at 3.16 Å) and 6 W (3 at 2.74 and 3 at 3.15 Å)"}, "lowest_mixture_of_other_formulas": [{"formula": "WMo", "space_group": "Pm-3m", "share_of_atoms": 0.667, "formation_energy_eV_per_atom": -0.008, "structure_is_from": "OQMD"}, {"formula": "Mo", "share_of_atoms": 0.333}], "energy_above_that_mixture_meV_per_atom": 5}, "notes_on_the_results": {"notes": ["Another structure of this formula, one from Alexandria in space group Cmcm, lies 1 meV per atom above the crystal, which counts as a tie, and has nearly the same volume.", "No lower state came from starting with parallel spins."]}, "run_times": {"relaxation_and_ground_state": ["The learned potential PET-MAD, first guess at the structure, which DFT may not use (3 atoms): 16 s on 4 vCPUs (AMD EPYC).", "r²SCAN single point, 4 runs (3 atoms): from 5 s (832 k-points, light settings) to 7 s (832 k-points, spin-polarised, light settings) on 4 vCPUs (AMD EPYC), summing to 24 s.", "r²SCAN relaxation (3 atoms, 1,050 k-points, 6 steps): 10 s on 4 vCPUs (AMD EPYC).", "r²SCAN relaxation (3 atoms, 4,608 k-points, 6 steps): 16 s on 16 vCPUs (AMD EPYC).", "r²SCAN single point with band energies (3 atoms, 1,050 k-points, bands at 449 k-points): 10 s on 4 vCPUs (AMD EPYC).", "r²SCAN single point with density of states (3 atoms, 3,087 k-points): 12 s on 4 vCPUs (AMD EPYC).", "r²SCAN+SOC single point with density of states (3 atoms, 3,087 k-points): 9 s on 16 vCPUs (AMD EPYC).", "Together these used 11 vCPU-minutes."]}}